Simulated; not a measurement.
{"formula": "PbVO2(PO4)", "space_group": "P2_1/c", "property": "elastic stiffness", "method": {"name": "r²SCAN, from the stresses under strains of about 1% with the atoms relaxed, at 0 K", "program": "dft", "known_error": "In our tests of r²SCAN on semiconductors and insulators without moments, the bulk modulus was typically 6% from the measured one (167 crystals), and the shear modulus 4%, mostly too high (57)."}, "notes": ["The constants are the independent ones, in Voigt's notation, with x along a and y in the plane of a and b.", "The first three moduli are a polycrystal's, as Hill's means of Reuss's and Voigt's bounds, and they give the sound speeds and the Debye temperature. The hydrostatic bulk modulus is a single crystal's, in the limit of zero pressure. The minimum conductivity is Cahill's estimate of what vibrations alone would carry in the same solid fully disordered, at high temperature, and isn't the crystal's.", "An elastically stable crystal can still have unstable vibrations.", "The values leave out spin–orbit coupling.", "The remaining notes are on the crystal's structure and ground state.", "In our tests on thirteen oxides of pentavalent V, the gap in r²SCAN was from 13% narrower than the measured one to 30% wider, and more often wider."], "values": {"bulk_modulus_GPa": 78.6, "shear_modulus_GPa": 32.1, "young_modulus_GPa": 84.8, "poisson_ratio": 0.32, "elastically_stable": true, "elastic_constants_GPa": {"C11": 77.0, "C12": 57.6, "C13": 63.8, "C22": 172, "C23": 66.2, "C33": 139, "C44": 44.5, "C55": 33.2, "C66": 28.4, "C15": -4.6, "C25": -7.6, "C35": -1.5, "C46": -6.6}, "density_g_per_cm3": 5.49, "hydrostatic_bulk_modulus_GPa": 72.4, "bulk_modulus_bounds_GPa": [72.4, 84.8], "shear_modulus_bounds_GPa": [29.7, 34.6], "universal_anisotropy_index": 1.0, "bulk_over_shear_modulus": 2.45, "young_moduli_along_x_y_z_GPa": [42.3, 124, 83.3], "linear_compressibilities_along_x_y_z_per_TPa": [10.5, 1.8, 1.55], "longitudinal_sound_speed_km_per_s": 4.7, "transverse_sound_speed_km_per_s": 2.42, "mean_sound_speed_km_per_s": 2.71, "debye_temperature_K": 344, "minimum_lattice_thermal_conductivity_W_per_m_K": 0.96}, "structure": {"cell": {"a": 5.578, "b": 9.857, "c": 8.477, "beta": 90.94}, "sites": [["Pb", "4e", 0.1277, 0.1862, 0.4272], ["V", "4e", 0.341, 0.5886, 0.4112], ["P", "4e", 0.341, 0.6091, 0.7867], ["O", "4e", 0.0855, 0.6335, 0.3308], ["O", "4e", 0.1247, 0.5748, 0.8874], ["O", "4e", 0.2599, 0.6607, 0.6201], ["O", "4e", 0.3138, 0.0721, 0.9726], ["O", "4e", 0.4823, 0.0267, 0.2722], ["O", "4e", 0.5004, 0.7197, 0.8623]], "relaxed_in": "r²SCAN", "starting_structure": "a measured one from the Crystallography Open Database"}, "ground_state": {"method": "r²SCAN", "program": "dft", "energy_above_hull_meV_per_atom": 0, "magnetic_order": "none"}, "run_times": {"this_property": ["r²SCAN relaxation in a fixed cell for the elastic constants, 9 runs (36 atoms, 54 k-points): from 14 s (1 step) to 68 s (8 steps) on 16 vCPUs (AMD EPYC), summing to 7.4 min."]}}